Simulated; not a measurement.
{"formula": "CoBr2·2H2O", "space_group": "C2/m", "property": "orbital make-up of the electronic states", "method": {"name": "r²SCAN+U+rVV10 (U = 2.3 eV on Co), with Löwdin's projections of the states", "program": "our DFT code", "known_error": "In our tests on eleven compounds of Cr to Ni, VASP's U, which acts on other orbitals than our DFT code's, gave the d states 1 to 9 points more of the valence edge, in one made the lowest empty state another band's, and moved the d states' centre up by up to 0.4 eV and the anion's p down by up to 0.6 in the five where those were compared, while another choice of orbitals often changes a share by 10 to 60% of itself."}, "notes": ["Our DFT code projects the states on free atoms' orbitals, made orthogonal by Löwdin's method, and our own script averages over energy, so counts and shares are approximate.", "A shell's centre is the mean energy of the middle 80% of its filled states, over all its element's atoms, and its marks are the means around their 10% and 90% points. Its count includes its share of the bonds, so a formally empty shell has one too.", "What a shell has below the lowest energy that is counted, as in the 2s bands of N, O and F, is left out, so its count can be short.", "Energies are from the valence-band top, and states are counted down to −12 eV. A shell may have gaps between its marks, so its centre is a mean and needn't be a level. Weight in a distant band can pull a mark far out, and the centre too.", "The U lowers the filled states of the shell that it acts on and raises the empty ones, so these figures depend on its size.", "The shares of the highest filled and the lowest empty state are means over any states that are degenerate with them. Those within 0.3 eV can differ, since a flatter band nearby can outweigh that state.", "The rest of the states lies in shells that aren't named, such as most elements' outer s, or in no orbital, as between the atoms. Most metals' empty p shells aren't projected on, so their neighbours' counts and shares take in part of that weight.", "These states are calculated without spin–orbit coupling, which would split Br 4p.", "The remaining notes are on the crystal's structure and ground state.", "In our tests on oxides, the gap in r²SCAN with a U missed measured ones by 0.5 eV on average, and was about as often too wide as too narrow.", "r²SCAN+U+rVV10 can choose the wrong magnetic order, or give one to a crystal that really has none."], "caution": "The crystal's structure or ground state is in some doubt; see the notes after the results.", "structure": {"cell": {"a": 7.631, "b": 8.68, "c": 3.707, "beta": 97.96}, "sites": [["Co", "2a", 0, 0, 0], ["O", "4g", 0, 0.2327, 0], ["H", "8j", 0.0865, 0.2986, 0.1436], ["Br", "4i", 0.245, 0, 0.5651]], "relaxed_in": "r²SCAN+U+rVV10 (U = 2.3 eV on Co)", "starting_structure": "a calculated one from the Materials Project"}, "values": {"filled_shells": {"Co 3d": {"electrons_per_atom": 7.2, "centre_eV": -3.03, "lower_mark_eV": -5.3, "upper_mark_eV": -0.9}, "O 2p": {"electrons_per_atom": 5.1, "centre_eV": -5.37, "lower_mark_eV": -8.6, "upper_mark_eV": -2.0}, "H 1s": {"electrons_per_atom": 0.4, "centre_eV": -8.02, "lower_mark_eV": -8.7, "upper_mark_eV": -3.7}, "Br 4p": {"electrons_per_atom": 5.6, "centre_eV": -1.7, "lower_mark_eV": -3.6, "upper_mark_eV": -0.7}}, "shares_within_0.3_eV_of_the_valence_band_top_percent": {"Br 4p": 87, "Co 3d": 12, "O 2p": 1, "the rest": 1}, "shares_within_0.3_eV_of_the_conduction_band_bottom_percent": {"Co 3d": 95, "O 2p": 3, "Br 4p": 1, "the rest": 1}, "shares_of_the_highest_filled_state_percent": {"Br 4p": 88, "Co 3d": 11}, "shares_of_the_lowest_empty_state_percent": {"Co 3d": 94, "O 2p": 3, "Br 4p": 1, "H 1s": 1, "the rest": 1}}, "ground_state": {"method": "r²SCAN+U+rVV10", "program": "our DFT code", "energy_above_hull_meV_per_atom": 2, "magnetic_order": "antiferromagnetic"}, "notes_on_the_results": {"notes": ["The remaining notes are on the crystal's structure and ground state.", "The electrons with a U may settle in several states, and this is the lowest that a search found in this cell."]}, "run_times": {"this_property": ["Our DFT code, r²SCAN+U+rVV10 single point with density of states (18 atoms, 84 k-points, 840-point k-mesh for the density of states, spin-polarised): 31 s on 16 vCPUs (AMD EPYC)."]}}